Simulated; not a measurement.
{"formula": "La2Pd3Zn2", "space_group": "C2/m", "property": "optical response and colour of a metal", "method": {"name": "r²SCAN", "program": "dft", "known_error": "In our tests on 21 metals, its reflectance near 633 nm missed the measured one by 4 percentage points in the median, but by 19 to 28 in copper, TiN and AuAl₂, and in an earlier test by 38 in VN."}, "notes": ["The spectrum is that of independent particles, without local fields or spin–orbit coupling. The free electrons' damping isn't calculated, but taken as 0.1 eV. The transitions between bands are smeared by 0.1 eV, and their lifetimes, which would smooth peaks and dips, are left out.", "A reflectance is a flat surface's at normal incidence, and the colour is that of its mirror reflection in daylight. They and ε are means over polarisations. The film is free-standing and has that mean ε, and the sunlight is AM1.5G. The sphere is far smaller than the wavelength, and a value for a range is a mean over photon energy. The dip is the lowest clear local minimum from 390 to 750 nm, and its place is only rough.", "r²SCAN misplaces the f levels of La, so the transitions from or to them are unreliable.", "The lowest plasmon is taken as the first energy at which ε₁ rises through zero with an ε₂ under 2, or under 5 if that zero is sharp. The strongest peak of energy loss can lie far higher. Over 8 eV ε₁ often grazes zero, so the plasmon can be many eV wide, and another zero could have counted. Its energy hasn't been tested against measurement."], "values": {"unscreened_plasma_energy_of_free_electrons_eV": 3.41, "least_unscreened_plasma_energy_over_polarisations_eV": 2.89, "polarisation_of_plasmon_and_onset": "in the direction in which the crystal conducts best", "lowest_plasmon_eV": 11.35, "interband_onset_eV": null, "reflectance_percent": {"450 nm": 44, "550 nm": 48, "633 nm": 50, "650 nm": 51}, "permittivity_at_633_nm": {"ε1": -1.6, "ε2": 14}, "dip_in_reflectance": {"wavelength_nm": 460, "reflectance_percent": 43}, "interband_ε2": {"0.5 eV": 66, "0.75 eV": 46, "1 eV": 41, "1.25 eV": 30, "1.5 eV": 20, "2 eV": 13, "3 eV": 13, "5 eV": 6.8}, "plasmonic_quality_−ε1/ε2_at_633_nm": 0.12, "colour_CIELAB": {"L*": 75, "a*": 0, "b*": 3, "C*": 3}, "sunlight_absorbed_by_an_opaque_piece_percent": 43, "daylight_through_a_10_nm_film_percent": 32, "width_of_hyperbolic_range_eV": 0.0, "absorption_of_a_small_sphere_in_water_um2_per_um3": {"400 to 700 nm": 18, "700 to 1350 nm": 6.2}, "mean_interband_ε2_from_800_to_2500_nm": 39}, "structure": {"cell": {"a": 10.772, "b": 4.026, "c": 7.098, "beta": 110.69}, "sites": [["La", "4i", 0.3742, 0, 0.2425], ["Pd", "2a", 0, 0, 0], ["Pd", "4i", 0.1275, 0, 0.4379], ["Zn", "4i", 0.348, 0, 0.775]], "relaxed_in": "r²SCAN", "starting_structure": "a calculated one from the Alexandria database"}, "ground_state": {"method": "r²SCAN", "program": "dft", "energy_above_hull_meV_per_atom": 90, "magnetic_order": "none"}, "notes_on_the_results": {"notes": ["The free electrons' plasma energy is 3.41 eV (3.8 along b, 3.4 at 33° from c and 2.9 at 12° from a). The plasmon is given for light polarised in the direction in which the crystal conducts best. That polarisation's ε₁ first rises through zero at 0.84 eV, but with an ε₂ of 56 that is too damped to count as a plasmon. The lowest zero that is sharp, or has little loss, is the plasmon at 11.35 eV.", "For light polarised in the direction in which the crystal conducts best, the ε₂ of the transitions between bands is already over 1 at 0.3 eV, the lowest energy that is looked at, so no onset is given. A clear window, in which it stays under 1 just above the plasmon, is looked for only where the plasmon lies under 5 eV.", "At 633 nm, by axis, ε is −5.2 + 15i along b, −1.0 + 13i at 34° from a and 1.5 + 13i at 54° from c. Depending on the polarisation, the reflectance runs from 45 to 57%, a contrast of 12 points.", "The absorption of a small sphere of it in water has no strong, clear peak between 0.5 and 5 eV, but rises to 71 μm² per μm³ by 5 eV. The sphere's plasmon needs ε₁ near −3.5 and a small ε₂.", "From 1.79 eV to 2.63 eV, ε₁ is negative for one polarisation and positive for another, and that is the widest of several such stretches. But to count as hyperbolic it has to be larger in size than ε₂ in both, and no such range is 0.05 eV wide. Within that stretch it comes nearest at 2.16 eV, where ε is −3.7 + 15i along b and 2.8 + 14i at 49° from c.", "The remaining notes are on the crystal's structure and ground state.", "Another structure of this formula, one from Alexandria in space group Cmcm, lies 81 meV per atom below the crystal."]}, "run_times": {"this_property": ["r²SCAN single point with independent-particle optics (7 atoms, 450 k-points, 132 bands, k·p interpolation between the k-points): 2.7 min on 4 vCPUs (Intel Xeon)."]}}